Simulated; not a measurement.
{"film": "amorphous In–Zn oxide (In:Zn = 1:2)", "defect": "an oxygen vacancy", "method": "Plane-wave PAW DFT in VASP 6.6.1, with the potentials In_d, Ga_d_GW, Zn, O and H, at 450 eV, in a periodic amorphous cell of about 72 metal atoms, made self-consistent at the one k-point (¼, ¼, ¼). Each run begins with a rough one in PBEsol, which in a charged cell gives a BRMIX warning, as it starts from neutral atoms. Every run is a single point at a structure that r²SCAN relaxed in our DFT code, in a cell that a learned potential had quenched. A defect's structure is a minimum from a search about one site. It needn't be the lowest there, nor its charge the stable one. The cell has one defect for about 100 O, and a uniform background cancels any charge. Its O are matched to the perfect film's by the least movement, which also names any vacant site, and a distance from the defect is from the nearest of that site and its H. The O K edge is the absorption of X-rays by one O's 1s electron, in the dipole approximation, as the mean of three polarisations. The cell is made self-consistent, without spin, with a whole 1s electron or half of one taken from that O and from the cell, in the meta-GGA r²SCAN or LAK. With that density held, the empty levels are found at four special k-points. A line's energy is its level, plus the cost in total energy of the whole hole in the same functional, plus one constant for each method, which puts crystalline ZnO's highest peak at 537.6 eV, the median of seven published spectra, which span 1.1 eV. Lines are Gaussians, 1 eV wide at half height, and there are no vibrations or excitations of a second electron. Everything is for 528 to 548 eV. The edge is where the cross-section first reaches 0.25 Mb, the mean energy is weighted by it, and a peak is a maximum that stands out by 3% of the highest. An initial-state shift is the depth of r²SCAN's 1s level with no hole, less the mean in the perfect cell. For that, the levels of the half of the atoms that lie furthest from the defect are aligned with the perfect cell's. The O is the hydroxyl's, or at a vacancy the one within 4 Å whose level the vacancy changes most, up or down. It's compared with the O at the same site of the perfect film. A film's spectrum would be the mean over all its O. In, Ga and Zn count as bonded to O within 2.65, 2.35 and 2.5 Å, and to H within 2.45, 2.2 and 2.25, and H to O within 1.3.", "film's_making": "The film is modelled by 7 cubic, periodic and stoichiometric cells of 156 atoms, with no surface and no hydrogen of their own. A learned potential cooled each from a melt, at 10 K/ps from 1,900 to 700 K, at no pressure. 1 more of this film's cells was dropped for beginning to crystallise. r²SCAN relaxed the cells to zero pressure, though a cube keeps a shear stress of about 1 GPa, and aged them: it put a vacancy (neutral, and +2) or a proton at each O, or a hydride beside each metal atom, relaxed, undid that and relaxed again, and kept any form that was over 0.04 eV lower with no O–O or metal–metal bond. A wider search can still find lower ones. A sputtered or ALD film isn't made so, and its structure may differ.", "known_errors": "At three sites in r²SCAN with a whole hole, a 3×3×3 mesh in place of the four k-points changed the cross-section by 1% on average, and moved the edge and peaks by at most 0.1 eV, though a faint peak can come or go. No larger cell was tried, and no second code has repeated a spectrum.", "lab_check": "Six measured peaks of crystalline β-Ga₂O₃, In₂O₃ and Mg(OH)₂ were compared with our nearest ones. On the scale that we had fixed beforehand, from the highest peaks of ZnO and MgO, r²SCAN's with a whole hole were 1.0 eV off on average, or 30% of the peaks' spacing, which misses our bar of 15%. That matched different peaks of MgO, so after seeing the spectra we set the scale here on ZnO alone. On it the miss is 0.5 eV (15%) with a whole hole in either functional, which is no fresh test. Half a hole does as well on the oxides, but gives no separate first peak in the hydroxide. The heights weren't checked, and we found no measured spectrum of a film like these or of a defect.", "series": "O K edges: oxygen vacancies in amorphous In–Zn oxide (In:Zn = 1:2)", "cell": {"name": "cell 2, site 94", "atoms_with_no_defect": "In24 Zn48 O84", "side_Å": 12.53, "film's_density_g/cm³": 6.17}, "charge": "0", "metals_about_the_vacant_site_in_the_perfect_film": "InZn3", "atoms_within_4_Å_of_the_defect_or_described_below,_by_their_numbers_in_this_cell,_xyz_in_Å": "the vacant site: 0.00 0.00 0.00; In 23: -0.99 -0.84 0.11; Zn 34: 0.20 0.87 -1.49; Zn 28: 1.50 -1.48 -1.22; Zn 26: -0.40 2.11 1.38; O 73: 0.21 2.59 -0.41; O 107: -0.66 -1.58 2.09; O 111: 2.02 -1.93 0.63; O 135: -3.06 -0.63 -0.42; O 115: -1.57 1.44 -2.43; O 108: -1.47 -2.89 -0.43; O 98: -2.23 1.83 1.56; O 86: 2.73 -0.20 -1.98; Zn 67: 3.28 -0.47 1.06; O 145: 0.85 1.18 -3.27; O 84: 0.85 2.17 2.78; O 130: 0.63 -2.66 -2.54; In 11: 1.32 -2.08 2.90; Zn 57: -3.65 1.00 0.59; Zn 30: -3.21 0.58 -2.05; O 88: 3.52 1.43 0.94", "O": "atom 98", "is": "the most changed O within 4 Å", "neighbours_(and_how_many_O_each_metal_has)": "Zn at 1.86 Å (3 O), Zn at 1.90 Å (4 O), Zn at 1.94 Å (4 O)", "from_the_defect_Å": 3.28, "in_the_perfect_film": "Zn at 1.96 Å (4 O), Zn at 2.00 Å (4 O), Zn at 2.04 Å (4 O), In at 2.30 Å (6 O)", "moved_from_there_Å": 0.37, "initial-state_shift_in_r²SCAN_eV": -0.37, "of_which_the_change_from_the_perfect_film_eV": -0.36, "absorption_in_the_perfect_film": {"cross-section_in_Mb_at_every_0.5_eV_from_528_eV": {"r²SCAN, whole hole": "0.00 0.00 0.00 0.00 0.00 0.02 0.07 0.17 0.31 0.52 0.78 1.00 1.08 1.04 0.94 0.93 0.95 1.00 0.94 0.74 0.57 0.47 0.43 0.46 0.45 0.38 0.32 0.32 0.37 0.38 0.38 0.39 0.36 0.33 0.31 0.32 0.30 0.28 0.30 0.32 0.31", "r²SCAN, half a hole": "0.00 0.00 0.00 0.01 0.02 0.06 0.13 0.21 0.31 0.47 0.68 0.88 1.05 1.04 1.02 1.06 1.19 1.33 1.23 0.98 0.78 0.64 0.64 0.66 0.57 0.46 0.41 0.45 0.46 0.45 0.46 0.44 0.41 0.39 0.38 0.35 0.33 0.34 0.35 0.33 0.34", "LAK, whole hole": "0.00 0.00 0.00 0.00 0.00 0.02 0.07 0.18 0.33 0.54 0.80 0.99 1.07 1.03 0.92 0.91 0.94 0.97 0.90 0.70 0.54 0.45 0.42 0.44 0.42 0.36 0.31 0.30 0.35 0.37 0.36 0.38 0.36 0.33 0.30 0.31 0.29 0.28 0.30 0.31 0.31"}, "peaks_in_eV_(and_Mb)": {"r²SCAN, whole hole": "534.1 (1.08), 536.6 (1.00), 539.7 (0.47), 543.4 (0.39)", "r²SCAN, half a hole": "534.2 (1.07), 536.6 (1.34), 543.0 (0.46)", "LAK, whole hole": "534.1 (1.08), 536.5 (0.97), 543.5 (0.38)"}, "edge_eV": {"r²SCAN, whole hole": 531.8, "r²SCAN, half a hole": 531.73, "LAK, whole hole": 531.76}, "mean_energy_eV": {"r²SCAN, whole hole": 538.05, "r²SCAN, half a hole": 538.24, "LAK, whole hole": 538.0}}, "absorption_with_the_defect": {"cross-section_in_Mb_at_every_0.5_eV_from_528_eV": {"r²SCAN, whole hole": "0.00 0.00 0.00 0.00 0.01 0.05 0.18 0.37 0.44 0.45 0.51 0.63 0.74 0.82 0.86 0.87 0.93 1.03 1.00 0.81 0.63 0.50 0.45 0.42 0.39 0.40 0.42 0.43 0.41 0.38 0.37 0.38 0.36 0.36 0.38 0.39 0.37 0.34 0.33 0.35 0.38", "r²SCAN, half a hole": "0.00 0.00 0.00 0.01 0.04 0.14 0.33 0.42 0.39 0.39 0.45 0.55 0.67 0.81 0.87 0.93 1.10 1.26 1.22 1.04 0.82 0.68 0.60 0.53 0.52 0.53 0.54 0.53 0.49 0.46 0.46 0.44 0.42 0.43 0.44 0.43 0.40 0.37 0.38 0.41 0.42", "LAK, whole hole": "0.00 0.00 0.00 0.00 0.01 0.06 0.22 0.39 0.44 0.44 0.50 0.62 0.73 0.81 0.84 0.86 0.93 1.02 0.98 0.78 0.60 0.49 0.43 0.40 0.37 0.38 0.39 0.41 0.40 0.37 0.36 0.37 0.36 0.35 0.37 0.38 0.37 0.34 0.32 0.34 0.37"}, "peaks_in_eV_(and_Mb)": {"r²SCAN, whole hole": "536.7 (1.04), 541.5 (0.43), 545.4 (0.39)", "r²SCAN, half a hole": "531.5 (0.42), 536.6 (1.27)", "LAK, whole hole": "536.6 (1.03), 541.6 (0.41), 545.5 (0.38)"}, "edge_eV": {"r²SCAN, whole hole": 531.19, "r²SCAN, half a hole": 530.8, "LAK, whole hole": 531.09}, "mean_energy_eV": {"r²SCAN, whole hole": 538.43, "r²SCAN, half a hole": 538.57, "LAK, whole hole": 538.35}}, "change_from_the_perfect_film_eV": {"edge": {"r²SCAN, whole hole": -0.61, "r²SCAN, half a hole": -0.94, "LAK, whole hole": -0.67}, "mean energy": {"r²SCAN, whole hole": 0.37, "r²SCAN, half a hole": 0.33, "LAK, whole hole": 0.35}}, "run_times": ["r²SCAN ground state, with core levels and field gradients, in VASP, 2 runs (155 to 156 atoms): 343 to 508 s each on 16 vCPUs (AMD EPYC).", "r²SCAN single point with a core hole, and its absorption at that density, in VASP, 2 runs (155 to 156 atoms): 1,257 to 2,278 s each on 16 vCPUs (AMD EPYC).", "r²SCAN single point with half a core hole, and its absorption at that density, in VASP, 2 runs (155 to 156 atoms): 1,176 to 2,287 s each on 16 vCPUs (AMD EPYC).", "LAK single point with a core hole, and its absorption at that density, in VASP, 2 runs (155 to 156 atoms): 1,670 to 2,012 s each on 16 vCPUs (AMD EPYC, Intel Xeon).", "LAK ground state, with core levels and field gradients, in VASP, 2 runs (155 to 156 atoms): 553 to 753 s each on 16 vCPUs (AMD EPYC, Intel Xeon)."]}